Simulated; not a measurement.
{"formula": "La3NbO7", "space_group": "Cmcm", "property": "core-level binding energy in X-ray photoemission", "of": {"line": "La 3d5/2"}, "method": {"name": "HSE06 without the valence electrons' spin–orbit coupling, with a core electron taken out of one atom in a supercell of 88 atoms, and the valence electrons relaxed (ΔSCF)", "program": "dft", "known_error": "In our tests without moments, this calculation in HSE06 put 15 measured lines of elements past Ti too low by 0.4 to 2.8 eV, so only differences between one element's crystals should be set against measurements."}, "notes": ["The hole leaves the supercell charged. The DFT code adds 0.40 eV for its periodic images, with the electrons' permittivity of 4.6 to 4.7 that it gives in r²SCAN.", "Counted from the valence band's top, an energy tells as much of that top as of the atom's charge, and a spectrum that is counted from the Fermi level would lie higher.", "A real line of La is often split, since a hole can change the filling of the f shell or couple to it, and this gives only one energy for it.", "The sites of La are numbered as the structure lists them, and a value without a site is the mean over its atoms.", "The energies are the calculation's own, with no measured line to set their scale. In the supercell, the DFT code's search for a lower state of the electrons was off. Satellites, vibrations and surfaces are left out.", "The remaining notes are on the crystal's structure and ground state.", "A measured crystal that otherwise matches it is reported with a distortion to a lower symmetry, which the calculated one lacks.", "In a wide-gap oxide of Ti, V, Nb, Ta, Mo or W, the gap in r²SCAN is typically 0 to 15% below the measured edge of absorption, by our tests."], "structure": {"cell": {"a": 11.195, "b": 7.56, "c": 7.785}, "sites": [["La", "4a", 0, 0, 0], ["La", "8g", 0.2258, 0.3004, 0.25], ["Nb", "4b", 0, 0.5, 0], ["O", "4c", 0, 0.4352, 0.25], ["O", "8g", 0.13, 0.0254, 0.25], ["O", "16h", 0.1244, 0.3148, 0.5339]], "relaxed_in": "r²SCAN", "starting_structure": "a calculated one from the Materials Project"}, "values": {"binding_energy_from_the_valence_band_top_eV": 826.81, "binding_energy_from_the_valence_band_top_by_site_eV": {"La1": 826.98, "La2": 826.73}, "counted_from": "the valence band's top"}, "ground_state": {"method": "r²SCAN", "program": "dft", "energy_above_hull_meV_per_atom": 0, "magnetic_order": "none"}, "run_times": {"this_property": ["HSE06 single point (22 atoms, 16 k-points): 16 s on 16 vCPUs (AMD EPYC).", "r²SCAN DFPT permittivity and Born charges with their ground state (22 atoms, 36 k-points, 36-point k-mesh for the density and further k-points of its own for the field's response): 26 s on 16 vCPUs (AMD EPYC).", "pydefect, image-charge correction: 2 s on 4 vCPUs (AMD EPYC).", "HSE06 ΔSCF core-level binding energy from a ground state and a spin-polarised core-hole run, 2 runs (88 atoms, 4 k-points): 64 to 70 min each on 32 vCPUs.", "r²SCAN single point (22 atoms, 16 k-points): 7 s on 4 vCPUs (AMD EPYC).", "r²SCAN ΔSCF core-level binding energy from a ground state and a spin-polarised core-hole run, with its SCF unconverged (88 atoms, 4 k-points): 5.5 min on 16 vCPUs (AMD EPYC).", "Together these used 73 vCPU-hours."]}}